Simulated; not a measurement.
{"formula": "PrVO3", "space_group": "P2_1/c", "property": "band gap and magnetic moments under pressure", "method": {"name": "r²SCAN+U (U = 1 eV on V), from cells of slightly less and more volume with the shape and atoms relaxed, at 0 K", "program": "our DFT code", "known_error": "In our tests of r²SCAN on nine mostly stiff crystals without moments, the gap's dE/d ln V was on average 1.0 eV from the measured one and its dE/dP 7 meV per GPa, though a soft crystal's error per GPa can be many times that, and those tests say nothing of a magnet's slopes; none of those tests used our PAW files with 4f in the core."}, "notes": ["With 4f held in the core, the band edges are those of the other electrons, and the real crystal may have a 4f level between them.", "The remaining notes are on the crystal's structure and ground state.", "Pr is calculated as trivalent, with its 4f electrons held in the core, so their moment and levels are left out. Its PAW file is pslibrary's, regenerated with an added f projector that was set by agreement with VASP.", "Pr's filled 4f level can really lie above the anions' bands, and narrow the gap greatly.", "In our tests on oxides, the gap in r²SCAN with a U missed measured ones by 0.5 eV on average, and was about as often too wide as too narrow.", "r²SCAN+U can choose the wrong magnetic order, or give one to a crystal that really has none.", "With a U, an order of the d orbitals can distort a crystal far more than it really does."], "structure": {"cell": {"a": 5.49, "b": 5.575, "c": 9.539, "beta": 124.44}, "sites": [["Pr", "4e", 0.238, 0.0445, 0.7487], ["V", "2a", 0, 0, 0], ["V", "2d", 0.5, 0, 0.5], ["O", "4e", 0.1603, 0.2155, 0.455], ["O", "4e", 0.2483, 0.7122, 0.4587], ["O", "4e", 0.336, 0.0194, 0.2543]], "relaxed_in": "r²SCAN+U (U = 1 eV on V)", "starting_structure": "a calculated one from the Materials Project"}, "values": {"gap_slope_with_pressure_meV_per_GPa": -8.5, "gap_slope_with_log_volume_eV": 1.55, "least_direct_gap_slope_with_log_volume_eV": 1.44, "log_moment_slope_with_log_volume": 0.28, "hydrostatic_bulk_modulus_GPa": 182}, "ground_state": {"method": "r²SCAN+U", "program": "our DFT code", "energy_above_hull_meV_per_atom": 0, "band_gap_eV": 1.35, "magnetic_order_without_4f_moments": "antiferromagnetic"}, "notes_on_the_results": {"notes": ["With 2% less and more volume (steps of 0.02 in ln V), and the shape and atoms relaxed, in the same magnetic order, the pressure changes by +3.80 and −3.49 GPa, which is a bulk modulus of 182 GPa. Each 1% of volume changes a by 0.25%, b by 0.42% and c by 0.30%, and the angles too.", "The r²SCAN+U gap changes by −32 meV when squeezed and by +30 meV when stretched, so dE/d ln V is 1.55 eV and dE/dP is −8.5 meV per GPa.", "The least direct gap changes by −30 meV when squeezed and by +28 meV when stretched, so its dE/d ln V is 1.44 eV and its dE/dP is −7.9 meV per GPa.", "The integral of the spin density's size, which is 0.40 μB per atom, changes by −0.57% when squeezed and by +0.56% when stretched, so d ln m/d ln V is 0.28.", "The remaining notes are on the crystal's structure and ground state.", "The crystal's relaxation began in space group Pnma with 20 atoms in the primitive cell, and didn't keep that symmetry."]}, "run_times": {"this_property": ["Our DFT code, r²SCAN+U relaxation in a fixed cell, 9 runs (40 atoms, 80 k-points, spin-polarised): from 2.1 min (2 steps) to 5.0 min (7 steps) on 16 vCPUs (AMD EPYC), summing to 33 min.", "Our DFT code, r²SCAN+U single point with band energies, 3 runs (40 atoms, 80 k-points, spin-polarised): from 89 s (bands at 39 k-points) to 2.1 min (bands at 55 k-points) on 16 vCPUs (AMD EPYC), summing to 5.6 min.", "Together these used 10 vCPU-hours."]}}